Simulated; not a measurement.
{"material": "amorphous Si₇₁P₁₅Zr₁₄ oxide", "nominal_atomic_percent": {"O": 67.48, "P": 4.88, "Si": 23.09, "Zr": 4.55}, "how_its_cells_were_made": "The learned potential PET-MAD-S 1.6 cooled 6 melts of about 100 atoms (starting temperature 4400 to 4500 K) at 96 to 99 K/ps, with its pressure corrected to DFT's, to 45% of their starting temperature, and then to 300 K in a few ps. VASP, in r²SCAN+rVV10 without spin, then relaxed each glass's atoms and volume at 0 K. Springs kept the hot anions from pairing. So fast a quench leaves more disorder than a real glass has, and the composition may really crystallise or unmix.", "cell": "Number 1 of 6. One cell's values scatter about the glass's.", "atoms_in_the_cell": {"O": 66, "P": 4, "Si": 23, "Zr": 5}, "structure": {"method": "A learned potential's quench, last relaxed in r²SCAN+rVV10 by our DFT code.", "cubic_cell_side_angstrom": 11.225, "positions_angstrom": {"O": [[3.98, 10.54, 4.5], [10.91, 8.17, 10.4], [10.97, 9.89, 1.12], [7.55, 9.47, 10.8], [10.24, 0.43, 2.85], [10.22, 6.55, 6.37], [4.2, 4.74, 0.45], [1.55, 0.66, 6.38], [10.96, 5.98, 2.44], [4.65, 6.17, 2.57], [1.84, 5.49, 7.13], [2.07, 1.29, 0.01], [4.43, 3.4, 9.53], [4.4, 0.68, 9.94], [5.84, 1.78, 8.12], [10.84, 8.2, 3.85], [1.95, 9.59, 10.74], [4.74, 6.5, 6.59], [8.52, 11.21, 1.07], [0.76, 0.91, 8.97], [8.14, 0.64, 7.56], [5.05, 1.68, 4.19], [0.39, 3.2, 10.15], [8.54, 0.51, 4.99], [3.27, 9.97, 1.96], [1.2, 7.64, 1.2], [3.79, 3.75, 2.97], [10.56, 10.36, 5.24], [6.29, 8.04, 8.32], [11.02, 1.74, 4.86], [3.13, 1.76, 7.99], [2.39, 1.73, 4.0], [2.59, 10.36, 8.27], [1.62, 3.3, 5.88], [3.15, 8.16, 3.94], [8.24, 8.89, 3.4], [4.2, 8.71, 9.7], [2.31, 4.99, 9.87], [1.47, 10.08, 3.91], [7.9, 9.5, 6.59], [0.25, 5.52, 0.18], [11.03, 5.68, 9.03], [6.21, 7.28, 10.83], [7.47, 0.85, 10.07], [6.38, 8.56, 1.86], [5.83, 11.06, 0.72], [8.07, 2.99, 8.63], [8.94, 8.05, 8.56], [1.9, 7.86, 8.78], [1.0, 8.45, 6.08], [4.58, 6.08, 9.36], [8.58, 7.33, 0.83], [5.84, 4.98, 5.06], [8.63, 4.65, 6.62], [3.99, 1.53, 1.86], [6.15, 0.02, 5.9], [7.75, 6.95, 6.48], [2.86, 5.49, 4.76], [6.35, 10.56, 3.41], [2.13, 5.42, 1.85], [10.7, 1.1, 0.16], [8.77, 5.98, 4.43], [6.0, 8.22, 4.3], [4.05, 4.09, 6.66], [6.24, 4.67, 7.6], [8.21, 5.5, 9.19]], "P": [[8.88, 6.03, 5.96], [5.27, 5.07, 6.45], [6.72, 9.06, 3.29], [0.87, 6.15, 1.46]], "Si": [[7.35, 1.54, 8.63], [10.12, 0.08, 1.28], [1.99, 0.61, 7.93], [5.35, 0.13, 4.51], [3.77, 5.0, 1.97], [2.57, 4.58, 6.03], [7.26, 11.03, 0.06], [7.73, 11.08, 6.23], [3.0, 9.69, 3.5], [4.44, 1.89, 8.93], [3.9, 4.8, 10.09], [7.19, 8.19, 0.49], [7.69, 8.22, 7.54], [0.73, 1.6, 10.46], [0.43, 9.25, 4.82], [7.79, 4.45, 8.06], [0.64, 8.9, 0.22], [5.3, 7.52, 9.5], [0.74, 4.74, 9.99], [3.78, 2.18, 3.28], [10.09, 0.47, 4.45], [2.68, 9.14, 9.31], [1.36, 1.83, 5.26]], "Zr": [[9.48, 6.84, 10.01], [9.45, 7.27, 3.02], [4.41, 6.77, 4.45], [0.75, 7.02, 7.43], [3.77, 0.16, 0.56]]}}, "density": {"method": "The volume that VASP's r²SCAN+rVV10 gave after the learned potential's quench.", "known_error": "It was 4% from the measured density (root mean square) in 45 oxide glasses and dense films.", "g_per_cm3": 2.68}, "thermal_conductivity": {"method": "Calculated by the harmonic theory of Allen and Feldman, in r²SCAN+rVV10 without spin, by our plane-wave PAW DFT code. That relaxed the cell's atoms again at its volume, to 0.003 eV/Å, and found its force constants by perturbation theory, at 500 eV and Γ. They were interpolated to 4×4×4 wavevectors, with the long-ranged forces of the Born charges. A mode's diffusivity sums its couplings to the others by the heat flux, and we gave that sum's delta function a Gaussian's standard deviation of 1.5 meV, which is four spacings of the lower half of the modes. The modes have Bose–Einstein statistics, and the structure is frozen at every temperature. Anharmonicity, the long free paths of sound waves, any electrons' heat and a film's interfaces are left out.", "known_error": "It usually reads low, and it failed its check on films. For about 55 bulk oxide glasses at room temperature, it gave a median 0.8 of the measured value, and 0.65 to 1.1 for eight in ten. About a quarter of those were measured as diffusivities, which we multiplied by our own heat capacities. For 19 oxide and nitride films the median was 0.8 too, but that range was 0.5 to 1.6, and it predicted the changes between one laboratory's films no better than assuming none. In–Zn and In–Ga–Zn oxides read 0.45 to 0.75, and no oxide of Hf or Zr could be checked. Other temperatures are nearly unchecked, and the cold values can be much lower still, as Si₃N₄'s was at 100 K.", "at_300_k_w_per_m_k": 0.836, "along_x_y_and_z_at_300_k_w_per_m_k": [0.828, 0.852, 0.827], "by_temperature_w_per_m_k": {"100 K": 0.449, "150 K": 0.603, "200 K": 0.706, "250 K": 0.78, "300 K": 0.836, "400 K": 0.914, "500 K": 0.964, "600 K": 0.998}}, "dielectric_response": {"method": "Perturbation theory in r²SCAN+rVV10 by our DFT code, on a shifted 2×2×2 mesh, with the ions' part from the harmonic modes at Γ. One soft mode can dominate that part in a cell.", "known_error": "These weren't themselves checked against measurements. In 356 oxide cells both constants were a median 2% above those of a method in VASP, whose static constant erred by about 25% against measured oxides. That one was 1.6 to 1.8 times too high for five of nine films with much La or Zr, and only 0.4 to 0.6 of the four highest measured constants, those of Nb₂O₅, SrTa₂O₆, LaLuO₃ and a bismuth borate.", "electronic_dielectric_constant": 2.45, "static_dielectric_constant": 5.35, "mean_born_charges_e": {"O": -1.75, "P": 3.59, "Si": 3.43, "Zr": 4.42}}, "run_times": ["r²SCAN+rVV10 relaxation, perturbation theory with a field and Allen–Feldman sums in our DFT code (98 atoms): 407 s on 16 vCPUs (AMD EPYC)."]}